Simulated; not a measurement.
{"reaction": "Ag(OEt) → AgH + MeCHO", "what": "β-Hydride elimination from OEt in ethoxosilver, in the gas", "ligands": {"OEt": "ethoxo"}, "about": "Each species is calculated as one uncharged molecule in vacuum, in its lowest form found, whatever its form in a real solid, liquid or vapour. Molecules are chosen to fill series, and some have never been made.", "series": ["β-Hydride elimination from OEt in M(OEt), in the gas", "β-Hydride elimination from X in AgX, in the gas"], "method": {"program": "The DFT code, in Gaussian basis sets, with all electrons and scalar relativity (X2C).", "structures": "Shapes, conformers and spins were searched with the learned potential OrbMol-v2. The lowest few of each spin were then relaxed in PBE0-D3(BJ), which also gave the harmonic vibrations. That used x2c-TZVPPall on C and H, and the energies' basis on other atoms.", "energies": "Single points on those structures, each with a search for lower electronic states, in x2c-TZVPPall (quadruple zeta from K on) with added diffuse functions, and with no counterpoise correction. Open shells are unrestricted, and so is a singlet where that lowers it. Each species has the spin that is lowest in ωB97M-V, which is the main method. ωB97M(2) is a double hybrid. Its second-order term can fail badly for a partly filled d shell, above all in the first row.", "CCSD(T)": "On restricted Hartree–Fock orbitals, in x2c-TZVPPall, plus MP2's change on going to x2c-QZVPPall with added diffuse functions. Hf to Hg instead have cc-pwCVTZ-PP and cc-pwCVQZ-PP, with core potentials. The valence is correlated, with any shells just under it, and the rest is frozen. It isn't extrapolated to a complete basis.", "thermal_terms": "An ideal gas at 1 bar, of rigid rotors with PBE0-D3(BJ)'s unscaled harmonic vibrations. The entropy of modes under about 100 cm⁻¹ is damped by Grimme's formula. Only one conformer counts, so entropies and free energies of floppy molecules are rough. All the methods share these terms, and the spin–orbit shift.", "charges_and_bond_orders": "Intrinsic charges and spin populations come from the DFT code's own form of intrinsic atomic orbitals, and bond orders are Wiberg–Mayer indices in similar orbitals.", "spin_orbit_coupling": "Its shift is that of self-consistent two-component PBE0, in a triple-zeta basis with spin–orbit core potentials on heavy atoms. A light degenerate radical has its first-order lowering instead, and a free F, Cl or Br atom has its hydride's shift plus that lowering (an atom's from the DFT code's built-in PBE atom)."}, "check_against_measurements": "This kind of step is unchecked, as the check had no such case. On 16 measured enthalpies of reductive elimination (of H2, CH4, SiH4 or a halogen, mostly from groups 13 and 14), ωB97M-V is off by a mean of 11 kJ/mol (3.7%), and passes the marks that were set beforehand.", "check_of_the_search": "Of 139 random reactions that were searched again, with 2.5 times the effort and other random starts, 0 of 263 species and 2 of 32 saddles came out over 4 kJ/mol lower. The largest fall in a barrier was 41 kJ/mol (13%). The reaction enthalpies moved by a mean of 0.1 kJ/mol (0.04%). That leaves out 1 whose repeat hadn't ended.", "products_less_reactants": {"enthalpy_at_298_K_kJ_per_mol": {"ωB97M-V": 22.5, "PBE0-D3(BJ)": 26.6, "r²SCAN-D4": 26.9, "ωB97M(2)": 25.6, "CCSD(T)": 23.2}, "agreement": "The 5 values agree on its sign. They span 4 kJ/mol, or 20% of ωB97M-V's.", "its_parts_kJ_per_mol": {"ωB97M-V electronic energy": 41.2, "spin–orbit shift": 0.2, "PBE0-D3(BJ) zero-point energy": -23.5, "heating to 298 K": 4.5}, "PBE0-D3(BJ)_entropy_at_298_K_J_per_mol_K": 139, "ωB97M-V_Gibbs_energy_at_1_bar_kJ_per_mol": {"298 K": -19, "500 K": -48, "700 K": -77}, "D3(BJ)_dispersion's_part_of_PBE0's_value_kJ_per_mol": 6.8}, "barrier": {"path": "One step, in the reactant's spin, in which a hydrogen moves from the ligand's β carbon to the centre, through a four-membered ring. No other mechanism was searched, and one may be faster.", "search": "It's the lowest found in 16 tries with the learned potential OrbMol-v2, refined in PBE0-D3(BJ). It was followed downhill to both sides in PBE0-D3(BJ) too.", "check_against_measurements": "This reaction counts as unchecked, as the check had too few cases like it. A check on 9 measured activation energies (of β-hydride elimination from alkyls of B, Al and Ga, and of the decay of SiH4, Si2H6 and GeH4) missed its marks, as only 5 gave a saddle in PBE0. With ωB97M-V added for such saddles, 9 of the same cases give one, and ωB97M-V is off by a mean of 10 kJ/mol (6.3%), and most on Si2H6, whose saddle lies under its products. Its changes between like molecules are 83% off, and too few are clear for a verdict.", "from_the_separate_reactants_to_the_saddle_without_tunnelling": {"enthalpy_at_298_K_kJ_per_mol": {"ωB97M-V": 103.3, "PBE0-D3(BJ)": 106.2, "r²SCAN-D4": 106.5, "ωB97M(2)": 109.4, "CCSD(T)": 111.4}, "agreement": "The 5 values agree on its sign. They span 8 kJ/mol, or 8% of ωB97M-V's.", "its_parts_kJ_per_mol": {"ωB97M-V electronic energy": 120.6, "spin–orbit shift": -0.2, "PBE0-D3(BJ) zero-point energy": -17.2, "heating to 298 K": 0.0}, "PBE0-D3(BJ)_entropy_at_298_K_J_per_mol_K": -1, "ωB97M-V_Gibbs_energy_at_1_bar_kJ_per_mol": {"298 K": 104, "500 K": 103, "700 K": 103}, "D3(BJ)_dispersion's_part_of_PBE0's_value_kJ_per_mol": 0.0}, "saddle_in_PBE0-D3(BJ)": {"imaginary_wavenumber_cm⁻¹": 865, "breaking": [{"bond": "C–H", "length_Å": 1.493, "order": 0.49}, {"bond": "Ag–O", "length_Å": 2.331, "order": 0.14}], "forming": [{"bond": "Ag–H", "length_Å": 1.811, "order": 0.27}], "moving_hydrogen's_intrinsic_charge_e": -0.23, "centre's_intrinsic_charge_e": 0.75, "atoms_Å": "Ag 0.000 0.000 0.000; C -0.692 -3.109 -1.720; C -1.187 -1.753 -1.276; O -0.929 -0.730 -2.010; H -1.265 -3.383 -2.612; H 0.361 -3.065 -1.996; H -0.846 -3.870 -0.953; H -2.185 -1.815 -0.805; H -0.516 -1.735 0.058"}}, "rates": {"method": "Transition-state theory for this one path, with no tunnelling or recrossing. It's capped where the step or its reverse would outrun the collisions of hard spheres 5 Å across. It's the forward rate alone, in the high-pressure limit, so a small molecule at a reactor's pressure can be far slower, and a surface far faster. The rates aren't checked against measurements, and an error of 10 kJ/mol changes one 8-fold at 300 °C. The methods share their entropies, whose error can be tenfold too, and isn't in the spread.", "200 °C": {"log10_of_the_rate_per_s": {"ωB97M-V": 1.6, "PBE0-D3(BJ)": 1.2, "r²SCAN-D4": 1.2, "ωB97M(2)": 0.9, "CCSD(T)": 0.7}, "spread_across_methods_in_powers_of_ten": 0.9, "in_ωB97M-V": {"set_by": "the saddle", "ΔH_kJ_per_mol": 103, "log10_of_the_prefactor_of_exp(−ΔH/RT)_per_s": 13.0}}, "300 °C": {"log10_of_the_rate_per_s": {"ωB97M-V": 3.7, "PBE0-D3(BJ)": 3.4, "r²SCAN-D4": 3.4, "ωB97M(2)": 3.1, "CCSD(T)": 2.9}, "spread_across_methods_in_powers_of_ten": 0.7, "in_ωB97M-V": {"set_by": "the saddle", "ΔH_kJ_per_mol": 103, "log10_of_the_prefactor_of_exp(−ΔH/RT)_per_s": 13.1}}, "400 °C": {"log10_of_the_rate_per_s": {"ωB97M-V": 5.1, "PBE0-D3(BJ)": 4.9, "r²SCAN-D4": 4.9, "ωB97M(2)": 4.7, "CCSD(T)": 4.5}, "spread_across_methods_in_powers_of_ten": 0.6, "in_ωB97M-V": {"set_by": "the saddle", "ΔH_kJ_per_mol": 103, "log10_of_the_prefactor_of_exp(−ΔH/RT)_per_s": 13.2}}}, "species": [{"species": "Ag(OEt)", "name": "ethoxosilver", "formula": "C2H5AgO", "spin": "singlet", "spins_tried": ["singlet", "triplet"], "starts_relaxed": {"by the learned potential": 30, "by DFT, until clearly higher": 3}, "in_PBE0-D3(BJ)": {"bonds_to_the_centre": [{"ligand": "OEt", "count": 1, "distances_Å": {"Ag–O": 2.028}, "bond_order": 0.65, "relaxed_force_constant_N_per_m": 192, "ligand's_intrinsic_charge_e": -0.59}], "centre's_charge_e": {"intrinsic": 0.59, "Bader": 0.55}, "dipole_moment_D": 3.96, "highest_filled_level_eV": -6.21, "orbital_gap_eV": 3.5, "zero_point_energy_kJ_per_mol": 179.8, "entropy_at_298_K_J_per_mol_K": 328, "strongest_harmonic_infrared_bands_[cm⁻¹,km/mol]": [[1140, 35], [1164, 75], [1383, 35], [2933, 130], [3080, 58]], "atoms_Å": "Ag 0.000 0.000 0.000; C -0.163 -3.086 0.965; C 0.218 -2.100 2.055; O 0.827 -0.944 1.593; H -0.914 -2.639 0.301; H 0.711 -3.346 0.363; H -0.589 -4.004 1.379; H -0.675 -1.881 2.664; H 0.936 -2.596 2.729"}}, {"species": "AgH", "name": "silver monohydride", "formula": "HAg", "spin": "singlet", "spins_tried": ["singlet", "triplet"], "starts_relaxed": {"by the learned potential": 14, "by DFT, until clearly higher": 2}, "in_PBE0-D3(BJ)": {"bonds_to_the_centre": [{"ligand": "H", "count": 1, "distances_Å": {"Ag–H": 1.624}, "bond_order": 0.94, "relaxed_force_constant_N_per_m": 182, "ligand's_intrinsic_charge_e": -0.25}], "centre's_charge_e": {"intrinsic": 0.25, "Bader": 0.18}, "dipole_moment_D": 2.9, "highest_filled_level_eV": -6.82, "orbital_gap_eV": 4.75, "zero_point_energy_kJ_per_mol": 10.5, "entropy_at_298_K_J_per_mol_K": 205, "strongest_harmonic_infrared_bands_[cm⁻¹,km/mol]": [[1761, 68]], "atoms_Å": "Ag 0.000 0.000 0.000; H -0.021 0.575 1.519"}}, {"species": "MeCHO", "name": "acetaldehyde", "formula": "C2H4O", "smiles": "CC=O", "spin": "singlet"}], "run_times": ["search over shapes, conformers and spins, with the learned potential OrbMol-v2, 3 runs (2 to 9 atoms): 11 to 20 s each on 4 vCPUs (AMD EPYC).", "PBE0-D3(BJ) relaxations and vibrations, in the DFT code, 3 runs (2 to 9 atoms): 23 to 178 s each on 4 vCPUs (AMD EPYC).", "single points in four functionals, with PBE0's charges and bond orders, in the DFT code, 4 runs (2 to 9 atoms): 18 to 182 s each on 4 vCPUs (AMD EPYC).", "PBE0 single points without and with spin–orbit coupling, in the DFT code, 4 runs (2 to 9 atoms): 4 to 12 s each on 4 vCPUs (AMD EPYC).", "CCSD(T) in a triple-zeta basis, and MP2 in a quadruple-zeta one, in the DFT code, 2 runs (9 atoms): 34 to 41 s each on 8 vCPUs (AMD EPYC).", "CCSD(T) in a triple-zeta basis, and MP2 in a quadruple-zeta one, in the DFT code, 2 runs (2 to 7 atoms): 5 to 10 s each on 4 vCPUs (AMD EPYC).", "search for the saddle point, with the learned potential OrbMol-v2 (9 atoms): 97 s on 4 vCPUs (AMD EPYC).", "PBE0-D3(BJ) saddle search and vibrations, in the DFT code (9 atoms): 180 s on 4 vCPUs (AMD EPYC)."]}